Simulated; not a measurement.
{"formula": "YIrSi2", "space_group": "Cmcm", "property": "orbital make-up of the electronic states", "method": {"name": "r²SCAN, with Löwdin's projections of the states", "program": "our DFT code", "known_error": "In our tests on 61 crystals, our DFT code and VASP agreed within 0.05 eV on a centre and 1 point on a share nine times in ten, but another choice of orbitals often changes a share by 10 to 60% of itself, and typically moves a centre by 0.1 eV, or by 0.3 for an early metal's d and 0.7 for a metal's p."}, "notes": ["Our DFT code projects the states on free atoms' orbitals, made orthogonal by Löwdin's method, and our own script averages over energy, so counts and shares are approximate.", "A shell's centre is the mean energy of the middle 80% of its filled states, over all its element's atoms, and its marks are the means around their 10% and 90% points. Its count includes its share of the bonds, so a formally empty shell has one too.", "Energies are from the Fermi level, and states are counted down to −12 eV, or −17 for Y 4d and Si 3p. A shell may have gaps between its marks, so its centre is a mean and needn't be a level. Weight in a distant band can pull a mark far out, and the centre too.", "Densities of states are of both spins, and are converged to about 5%, except beside narrow peaks and in dips. Those at the Fermi level are averaged over about 0.1 eV, so beside a steep edge they take in its tail.", "The rest of the states lies in shells that aren't named, such as most elements' outer s, or in no orbital, as between the atoms. Most metals' empty p shells aren't projected on, so their neighbours' counts and shares take in part of that weight.", "The d shell of Y is wide enough to take in part of the neighbours' states, so its weight in the filled states and at the Fermi level can be too high.", "These states are calculated without spin–orbit coupling, which would split Ir 5d."], "caution": "The crystal's structure or ground state is in some doubt; see the notes after the results.", "structure": {"cell": {"a": 4.118, "b": 16.686, "c": 4.166}, "sites": [["Y", "4c", 0, 0.1053, 0.25], ["Ir", "4c", 0, 0.3237, 0.25], ["Si", "4c", 0, 0.463, 0.25], ["Si", "4c", 0, 0.7488, 0.25]], "relaxed_in": "r²SCAN", "starting_structure": "a calculated one from the Alexandria database"}, "values": {"filled_shells": {"Y 4d": {"electrons_per_atom": 2.1, "centre_eV": -2.72, "lower_mark_eV": -8.1, "upper_mark_eV": -0.3}, "Ir 5d": {"electrons_per_atom": 8.2, "centre_eV": -3.5, "lower_mark_eV": -6.0, "upper_mark_eV": -1.4}, "Si 3p": {"electrons_per_atom": 2.8, "centre_eV": -3.87, "lower_mark_eV": -7.6, "upper_mark_eV": -0.8}}, "states_at_the_fermi_level_per_eV_per_atom": 0.4, "mean_states_per_eV_per_atom_in_ranges_from_the_fermi_level": {"−1.5 to 0 eV": 0.52, "−0.3 to 0 eV": 0.51, "0 to 0.3 eV": 0.35, "0 to 1.5 eV": 0.31}, "shares_at_the_fermi_level_percent": {"Y 4d": 34, "Si 3p": 31, "Ir 5d": 20, "the rest": 15}, "states_at_the_fermi_level_per_eV_per_atom_of_its_element": {"Y 4d": 0.55, "Ir 5d": 0.31, "Si 3p": 0.25}}, "ground_state": {"method": "r²SCAN", "program": "our DFT code", "energy_above_hull_meV_per_atom": 25, "magnetic_order": "none"}, "notes_on_the_results": {"notes": ["Within 1.5 eV of the Fermi level the density of states, per eV and atom and averaged over about 0.1 eV, is highest (0.60) at −0.65 eV. Within 1.5 eV of the Fermi level it is lowest (0.23) at the upper end of that range.", "The remaining notes are on the crystal's structure and ground state.", "Another structure of this formula, one built by analogy with a form of YIrGe₂, in space group Immm, lies 8 meV per atom below the crystal."]}, "run_times": {"this_property": ["Our DFT code, r²SCAN single point with density of states (8 atoms, 9×9×9 k-mesh, 4,624-point k-mesh for the density of states): 27 s on 16 vCPUs (Intel Xeon)."]}}